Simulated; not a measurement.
{"formula": "SrFeTi(PO4)3", "space_group": "R3c", "property": "dielectric response", "method": {"name": "r²SCAN+U (U = 2.5 eV on Fe and 1.4 eV on Ti) finite displacements for the vibrations and the Born charges, by forces and Berry phases, and HSE06 perturbation theory for the electronic permittivity, at 0 K, in its magnetic order", "program": "dft", "known_error": "In our tests of this method on magnetic insulators in which HSE06 gave a value, most of them with a U, the electronic permittivity was typically 5% from the measured one (12 crystals, whose mean errors reached 10%), and the static one typically 7% (15, many measured at room temperature, whose mean errors reached 21%)."}, "notes": ["Perturbation theory here doesn't take r²SCAN with spin, so the electronic permittivity is HSE06's, on the same structure.", "The indices and the reflectance, at normal incidence, hold well below the gap and above the vibrations, and the polarisability is by Clausius and Mossotti's relation. A single permittivity is a mean over directions, and the single index and the reflectance follow from the mean electronic permittivity. The principal indices are listed lowest first, and the birefringence is their spread.", "Tensors have x along a and y in the plane of a and b, and a Born tensor is that of the atom at its site's listed position, with a row for each direction of the field. An element's sites are numbered in the structure's order.", "The listed frequencies are harmonic, at Γ and transverse, with each degenerate set given once, and a negative one is imaginary. Stability away from Γ wasn't calculated.", "The static permittivity is for a cell that keeps its shape, so it leaves out any part from a piezoelectric strain.", "The remaining notes are on the crystal's structure and ground state.", "In our tests on oxides, the gap in r²SCAN with a U missed measured ones by 0.5 eV on average, and was about as often too wide as too narrow.", "r²SCAN+U can choose the wrong magnetic order, or give one to a crystal that really has none."], "caution": "Some of these results are doubtful; see the notes after them.", "structure": {"cell": {"a": 8.515, "c": 22.605}, "sites": [["Sr", "6a", 0, 0, 0.0006], ["Fe", "6a", 0, 0, 0.1483], ["Ti", "6a", 0, 0, 0.3493], ["P", "18b", -0.0011, 0.2881, 0.2478], ["O", "18b", 0.0386, 0.1935, 0.908], ["O", "18b", 0.0365, 0.2111, 0.1927], ["O", "18b", 0.1616, 0.4649, 0.9706], ["O", "18b", 0.1578, 0.4798, 0.2557]], "relaxed_in": "r²SCAN+U (U = 2.5 eV on Fe and 1.4 eV on Ti)", "starting_structure": "a calculated one from the Materials Project"}, "values": {"static_permittivity": 12.9, "electronic_permittivity": 3.16, "ionic_permittivity": 9.71, "refractive_index": 1.78, "principal_refractive_indices": [1.768, 1.768, 1.798], "birefringence": 0.03, "reflectance_below_the_gap": 0.078, "electronic_polarisability_Å3_per_formula_unit": 23.6, "static_permittivity_tensor": [[13.6, 0, 0], [0, 13.6, 0], [0, 0, 11.4]], "electronic_permittivity_tensor": [[3.12, 0, 0], [0, 3.12, 0], [0, 0, 3.23]], "born_charges_e": [{"site": "Sr", "mean": 2.66, "tensor": [[2.36, 0.11, 0], [-0.11, 2.36, 0], [0, 0, 3.24]]}, {"site": "Fe", "mean": 4.07, "tensor": [[4.01, -0.02, 0], [0.02, 4.01, 0], [0, 0, 4.21]]}, {"site": "Ti", "mean": 5.85, "tensor": [[5.72, 0.08, 0], [-0.08, 5.72, 0], [0, 0, 6.12]]}, {"site": "P", "mean": 4.33, "tensor": [[4.5, -0.27, 0.4], [-0.43, 4.45, -0.26], [0.84, 0.04, 4.06]]}, {"site": "O1", "mean": -2.33, "tensor": [[-1.45, 0.81, 0.31], [0.99, -3.46, -0.91], [0.47, -1.06, -2.07]]}, {"site": "O2", "mean": -1.9, "tensor": [[-1.48, 0.51, 0.59], [0.54, -2.04, -0.86], [0.5, -0.82, -2.19]]}, {"site": "O3", "mean": -2.22, "tensor": [[-1.44, -0.73, -0.78], [-0.82, -2.67, -1.54], [-0.76, -1.42, -2.56]]}, {"site": "O4", "mean": -2.08, "tensor": [[-1.43, -0.65, -0.21], [-0.76, -3.03, -0.41], [-0.36, -0.58, -1.76]]}], "infrared_active_frequencies_cm-1": [49, 70, 79, 105, 123, 144, 153, 162, 167, 177, 193, 194, 199, 203, 214, 238, 258, 262, 267, 298, 301, 308, 325, 330, 345, 367, 411, 421, 427, 453, 456, 524, 535, 539, 544, 570, 573, 632, 639, 657, 928, 935, 957, 987, 1007, 1047, 1054, 1060, 1085, 1092, 1098, 1192], "permittivity_that_each_adds": [0.53, 0.05, 1.68, 0.03, 0.0, 0.0, 0.01, 0.01, 0.18, 0.18, 0.19, 0.01, 0.14, 0.02, 0.02, 0.69, 0.49, 0.18, 0.0, 0.09, 0.57, 1.61, 0.28, 1.11, 0.39, 0.08, 0.01, 0.0, 0.07, 0.0, 0.0, 0.0, 0.0, 0.0, 0.01, 0.0, 0.02, 0.05, 0.0, 0.02, 0.26, 0.11, 0.16, 0.05, 0.05, 0.0, 0.13, 0.0, 0.08, 0.06, 0.04, 0.04], "other_optical_frequencies_cm-1": [-11, 125, 187, 195, 219, 254, 276, 354, 368, 426, 457, 546, 552, 679, 1016, 1088, 1155, 1221], "highest_polar_longitudinal_frequency_cm-1": 1243}, "ground_state": {"method": "r²SCAN+U", "program": "dft", "energy_above_hull_meV_per_atom": 4, "magnetic_order": "antiferromagnetic"}, "notes_on_the_results": {"notes": ["Of the 9.71 that the ions add to the mean permittivity, 1.68 comes from the vibration at 79 cm⁻¹ (kinetic energy 66% Sr and 27% O), 1.61 from that at 308 cm⁻¹ (52% O, 22% Ti and 20% Fe) and 1.11 from that at 330 cm⁻¹ (64% O and 28% Fe).", "The lowest optical vibration's kinetic energy is 99% O, and the highest one's 64% O and 36% P.", "The lowest frequency is too near zero to tell whether the crystal would distort, since for such a vibration a real one under 32 cm⁻¹ can't be told from an imaginary one.", "By site, the lowest vibration's kinetic energy is 41% O4, 30% O1, 16% O2 and 12% O3.", "For comparison, the crystal was relaxed again and calculated wholly in PBEsol, with a U of 3.5 eV on Fe. Its volume there is 0.1% larger. Its gap on the k-mesh is then 2.32 eV. That gives a mean electronic permittivity of 3.77 and a static one of 14.5, with the lowest vibration at 33 cm⁻¹. That relaxation, and any run in PBEsol with phonons or Berry phases, count in this record's times, but not in its values."]}, "run_times": {"this_property": ["r²SCAN+U finite-difference Γ-point phonons with their ground state (36 atoms, 50 k-points, spin-polarised): 41 min on 16 vCPUs (Intel Xeon).", "r²SCAN+U single point with Berry-phase polarisation, 37 runs (36 atoms, 4×4×4 k-mesh, spin-polarised): 17 to 87 s each on 16 vCPUs, summing to 34 min.", "HSE06 single point (36 atoms, 2×2×2 k-mesh, spin-polarised): 48 s on 16 vCPUs (Intel Xeon).", "HSE06 DFPT permittivity and Born charges with their ground state (36 atoms, 2×2×2 k-mesh, further k-points of its own for the field's response, spin-polarised): 4.2 min on 32 vCPUs (Intel Xeon).", "PBEsol+U single point (36 atoms, 25 k-points, spin-polarised): 35 s on 4 vCPUs (Intel Xeon Platinum 8375C).", "PBEsol+U single point (36 atoms, 108 k-points, spin-polarised): 31 s on 16 vCPUs (Intel Xeon 6975P-C).", "PBEsol+U relaxation (36 atoms, 25 k-points, spin-polarised, 7 steps): 84 s on 4 vCPUs (Intel Xeon Platinum 8375C).", "PBEsol+U single point with band energies (36 atoms, 108 k-points, bands at 45 k-points, spin-polarised): 5 s on one H100 GPU.", "PBEsol+U single point with band energies (36 atoms, 108 k-points, bands at 18 k-points, spin-polarised): 3.6 min on 4 vCPUs (Intel Xeon Platinum 8375C).", "PBEsol+U DFPT Γ-point phonons, permittivity and Born charges with their ground state (36 atoms, 50 k-points, further k-points of its own for the field's response, spin-polarised): 6.8 min on 16 vCPUs (Intel Xeon).", "Together these used 25 vCPU-hours and 5 s of an H100."]}}